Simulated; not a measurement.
{"formula": "Li6BiP", "space_group": "R-3m", "property": "band gap", "method": {"name": "HSE06, without phonons or spin–orbit coupling, but for the values that name the coupling", "program": "dft", "known_error": "In our tests on 56 compounds of Tl, Pb or Bi, HSE06 without spin–orbit coupling missed the measured gap by 0.5 eV on average, and was usually too wide."}, "notes": ["The change that spin–orbit coupling makes to the gap is from HSE06 made self-consistent with it.", "The gap with the coupling is the one to compare with measurement.", "In our tests on 16 gaps under 4 eV, HSE06 with the coupling was 0.2 eV narrower than measured on average, and it can be 1 eV narrower in an ionic crystal.", "Coordinates of k are in the reciprocal axes of the conventional cell."], "structure": {"cell": {"a": 4.493, "c": 21.924}, "sites": [["Li", "6c", 0, 0, 0.1327], ["Li", "6c", 0, 0, 0.2562], ["Li", "6c", 0, 0, 0.3855], ["Bi", "3a", 0, 0, 0], ["P", "3b", 0, 0, 0.5]], "relaxed_in": "r²SCAN", "starting_structure": "a calculated one from the Alexandria database"}, "values": {"band_gap_eV": 1.04, "gap_type": "indirect", "valence_top_at": "Γ", "conduction_bottom_at": "zone-boundary point k = (0, 0.5, 1)", "least_direct_gap_eV": 1.98, "least_direct_gap_at": "zone-boundary point k = (0, 0.5, 1)", "band_gap_with_spin_orbit_eV": 0.44, "least_direct_gap_with_spin_orbit_eV": 1.45}, "ground_state": {"method": "r²SCAN", "program": "dft", "energy_above_hull_meV_per_atom": 60, "band_gap_eV": 0.95, "band_gap_with_spin_orbit_eV": 0.39, "magnetic_order": "none"}, "run_times": {"this_property": ["HSE06 single point with band energies (8 atoms, 108 k-points, bands at 1 k-point): 11 s on 16 vCPUs (Intel Xeon).", "HSE06 single point (8 atoms, 32 k-points): 3 s on 16 vCPUs (AMD EPYC).", "HSE06+SOC single point (8 atoms, 32 k-points): 29 s on 16 vCPUs (Intel Xeon).", "Together these used 11 vCPU-minutes."]}}